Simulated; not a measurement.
{"formula": "Dy2O3", "space_group": "C2/m", "property": "vacancy", "of": {"defect": "O vacancy", "site": ["O", "2a", 0, 0, 0], "charge": 0}, "method": {"name": "r²SCAN supercell, relaxed in a fixed cell", "program": "our DFT code", "known_error": "In 25 pure metals the vacancy's energy was 0.3 eV from the measured one on average and up to 1.1 eV off, and O's in twelve oxides 0.8 eV and up to 1.9; no alloy or metallic compound was checked, and of magnetic compounds only two oxides, whose O vacancies were 0.3 and 0.9 eV too high."}, "notes": ["It is in a supercell of 90 atoms that repeats every 10.5 Å.", "The 4f electrons of Dy are held in the core, so a vacancy's electrons or holes can't change their number here. If they do in the real crystal, the vacancy takes less energy.", "In the compound the chemical potential of O is at most its element's, and wherever it is lower, the vacancy costs less by as much.", "Only the neutral defect was calculated, though in a crystal with a gap a charged one may cost less.", "An element's sites are numbered in the order in which the structure lists them.", "The remaining notes are on the crystal's structure and ground state.", "Dy is calculated as trivalent, with its 4f electrons held in the core, so their moment and levels are left out. Its PAW file is pslibrary's, regenerated with an added f projector that was set by agreement with VASP.", "The gap in r²SCAN is usually too narrow, but the 4f levels that are left out, above all Pr's and Tb's, can really lie inside a wide gap, and make the real one narrower still."], "caution": "The crystal's structure or ground state is in some doubt; see the notes after the results.", "values": {"formation_energy_with_its_atom_put_in_its_element_eV": 6.86, "the_same_with_no_atom_moved_eV": 7.0, "element_as": "O₂ molecules", "change_of_net_moment_without_4f_moments_muB": 0.0}, "structure": {"cell": {"a": 13.91, "b": 3.486, "c": 8.596, "beta": 100.07}, "sites": [["Dy", "4i", 0.135, 0, 0.487], ["Dy", "4i", 0.1907, 0, 0.1373], ["Dy", "4i", 0.4669, 0, 0.1869], ["O", "2a", 0, 0, 0], ["O", "4i", 0.0287, 0, 0.6564], ["O", "4i", 0.2941, 0, 0.3764], ["O", "4i", 0.3251, 0, 0.0299], ["O", "4i", 0.3721, 0, 0.7175]], "relaxed_in": "r²SCAN", "starting_structure": "a calculated one from the Open Quantum Materials Database"}, "ground_state": {"method": "r²SCAN", "program": "our DFT code", "energy_above_hull_meV_per_atom": 27, "magnetic_order_without_4f_moments": "none"}, "notes_on_the_results": {"notes": ["Of the sites that DFT relaxed, the cheapest is O1.", "Relaxing moves the nearest atoms: 6 Dy by 0.05 Å outwards on average.", "The crystal's gap in r²SCAN is 4.56 eV, and the vacancy leaves 2.0 electrons in it, about 2.9 eV above the valence band.", "A learned potential (PET-OMat) gave DFT its first guesses, and found no other low minimum by pushing the atoms around this vacancy. Also relaxed: O3, 0.10 eV higher (its largest move is Dy's 0.06 Å and its highest filled level lies about 3.2 eV above the valence band); O4, 0.25 eV higher (its largest move is O's 0.06 Å and its highest filled level lies about 3.2 eV above the valence band); O5, 0.27 eV higher (its largest move is Dy's 0.05 Å and its highest filled level lies about 3.3 eV above the valence band); O2, 0.29 eV higher.", "The remaining notes are on the crystal's structure and ground state.", "The crystal lies 27 meV per atom above another structure of this formula, one from the Materials Project in space group Ia-3."]}, "run_times": {"this_property": ["The learned potential PET-OMat, relaxations of a supercell with a vacancy (89 atoms, 5 defect positions): 1.7 min on 16 vCPUs (AMD EPYC).", "Our DFT code, r²SCAN relaxation in a fixed cell, 7 runs (9 k-points): from 29 s (89 atoms, 6 steps) to 94 s (89 atoms, 14 steps) on 16 vCPUs (AMD EPYC), summing to 6.9 min.", "Our DFT code, r²SCAN single point, 19 runs (89 atoms): from 21 s (9 k-points) to 1.8 min (9 k-points, spin-polarised) on 16 vCPUs (AMD EPYC), summing to 17 min.", "Our DFT code, r²SCAN single point, 2 runs (15 atoms): 12 s (96 k-points) and 16 s (54 k-points) on 4 vCPUs (AMD EPYC).", "Together these used 6.8 vCPU-hours.", "Its runs, timed or not, include those on the perfect crystal, but not any shared ones behind its element's energy."]}}